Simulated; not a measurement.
{"material": "amorphous Zr₀.₆La₀.₄O₁.₈ on Ga₂AsSb", "family": "amorphous insulators on silicon, germanium and other cubic channels", "design": {"channel": "Ga2AsSb", "host": "Zr", "guest": "La", "share": 0.4, "nitrogen": 0}, "what": "one periodic stack of amorphous Zr₀.₆La₀.₄O₁.₈ and Ga₂AsSb(001), with two interfaces", "formula": "Ga48La20Zr30As20O102Sb20", "method": "A stack is periodic, with two abrupt interfaces on Ga₂AsSb(001), and has no native oxide, interlayer, hydrogen or fixed charge. Both of the channel's faces end in Ga. The insulator has just enough extra anions to take the electrons of the faces' cut bonds. The channel is an unstrained, ordered cell of eight atoms, and not a random alloy. The insulator was melted and quenched between the faces by the learned potential PET-MAD, with every mass set to 25 u, under restraints that keep the channel whole, its back bonds free of anions, the anions apart and the film unpolarised. Then r²SCAN relaxed it for up to about eight steps at one k-point, with the channel's inner planes held, and lined up the two sides by the potentials at their atoms. The insulator's edges are medians over 6 cells of the glass alone, which PET-MAD quenched and r²SCAN relaxed. They are from PBE0 with 1/ε∞ of exact exchange, in one snapshot of PET-MAD's zero-point and 300 K vibrations. The channel's edges are HSE06's at r²SCAN's lattice, with the valence edge raised as spin–orbit coupling raises r²SCAN's. The code is our DFT code, but for the channel's lattice and spin–orbit shift and the glass's ε∞, which are VASP's.", "check_against_measurements": {"summary": "This method failed its check, against internal photoemission from one group on 12 channels and photoemission from seven groups on silicon. Between channels, a change in the insulator's conduction edge over the channel's valence edge was 0.68 eV off (root mean square), where 0.5 was allowed and predicting no change gives 0.70. A change of insulator was 0.69 eV off for electrons, against 0.64, and 0.87 for holes, against 0.92. Without silica, both were about twice as far off as predicting no change. Against internal photoemission, the conduction edges of insulators other than silica lay 0.5 eV too low on silicon, on average, and 0.5 eV too high on germanium. Barriers for holes were 0.7 eV too high on average, and Al₂O₃'s and HfO₂'s on silicon 0.9 to 2.3 eV too high. Nine of the alloy channels weren't compared, SiGe among them. The channel's gap, which the barrier for electrons subtracts, is unchecked, as are the density, the permittivity and the bonds.", "properties": {}}, "caveats": ["The potential feels no long-range field, and it sets where the ions near the interface end up, and so the interface's dipole. Melting eight pairs again in r²SCAN moved their mean barriers by up to 0.7 eV, and the standard errors leave that out.", "A stack has a gap if r²SCAN gives it over 0.3 eV at its one k-point. The others are averaged in, and the mean is unsound if they are the majority.", "By our own rule, a cell is partly crystallised if its cations' strongest Bragg peak is over half a perfect crystal's. Glassy ones have 0.15 to 0.4 of it, and some lie between.", "The hybrid's gaps of these glasses can miss those of real films by about 2 eV either way. Silica's is 9.9 eV against a measured 8.9 (Afanas'ev and Stesmans, 2000)."], "this_stack": {"electron_barrier_ev": 2.939, "hole_barrier_ev": 2.189, "r2scan_gap_at_one_k_point_ev": 0.164}, "mean_of_all_stacks": {"electron_barrier_ev": 2.282, "hole_barrier_ev": 2.845, "percent_with_a_gap": 90.0}, "partly_crystallised": false, "strongest_bragg_peak_of_the_cations": 0.25, "mean_atom_of_the_channel_faces": {"bonds_to_insulator_anions": 1.875, "bonds_to_insulator_cations": 0.0, "bonds_along_the_face": 0.125, "share_with_under_four_bonds": 0.062}, "largest_force_left_ev_angstrom": 0.301, "quench_ps": 13.8, "structure_from_learned_potential": {"lattice_angstrom": [[11.814, 0.0, 0.0], [0.0, 11.814, 0.0], [0.0, 0.0, 34.129]], "sites_fractional": [["Ga", 0.9953, 0.9765, 0.4324], ["Ga", 0.2832, 0.2664, 0.438], ["Ga", 0.9604, 0.4452, 0.4292], ["Ga", 0.2757, 0.805, 0.4353], ["Ga", 0.5053, 0.0014, 0.4291], ["Ga", 0.7798, 0.333, 0.441], ["Ga", 0.4792, 0.4763, 0.4287], ["Ga", 0.7732, 0.7821, 0.437], ["As", 0.1256, 0.3643, 0.3922], ["Sb", 0.3778, 0.1323, 0.3866], ["As", 0.1272, 0.8752, 0.3875], ["Sb", 0.3678, 0.6359, 0.3926], ["As", 0.6264, 0.3775, 0.3892], ["Sb", 0.8702, 0.1362, 0.3983], ["As", 0.6338, 0.8788, 0.3907], ["Sb", 0.875, 0.6272, 0.3926], ["Ga", 0.0085, 0.2436, 0.3491], ["Ga", 0.24, 0.0037, 0.3459], ["Ga", 0.0106, 0.7465, 0.3468], ["Ga", 0.236, 0.5008, 0.3493], ["Ga", 0.5159, 0.2535, 0.3453], ["Ga", 0.7478, 0.0087, 0.3491], ["Ga", 0.5114, 0.7504, 0.3484], ["Ga", 0.7398, 0.5065, 0.3472], ["As", 0.125, 0.125, 0.3029], ["Sb", 0.375, 0.375, 0.3029], ["As", 0.125, 0.625, 0.3029], ["Sb", 0.375, 0.875, 0.3029], ["As", 0.625, 0.125, 0.3029], ["Sb", 0.875, 0.375, 0.3029], ["As", 0.625, 0.625, 0.3029], ["Sb", 0.875, 0.875, 0.3029], ["Ga", 0.0087, 0.0, 0.2596], ["Ga", 0.2413, 0.25, 0.2596], ["Ga", 0.0087, 0.5, 0.2596], ["Ga", 0.2413, 0.75, 0.2596], ["Ga", 0.5087, 0.0, 0.2596], ["Ga", 0.7413, 0.25, 0.2596], ["Ga", 0.5087, 0.5, 0.2596], ["Ga", 0.7413, 0.75, 0.2596], ["As", 0.125, 0.375, 0.2163], ["Sb", 0.375, 0.125, 0.2163], ["As", 0.125, 0.875, 0.2163], ["Sb", 0.375, 0.625, 0.2163], ["As", 0.625, 0.375, 0.2163], ["Sb", 0.875, 0.125, 0.2163], ["As", 0.625, 0.875, 0.2163], ["Sb", 0.875, 0.625, 0.2163], ["Ga", 0.0087, 0.25, 0.1731], ["Ga", 0.2413, 0.0, 0.1731], ["Ga", 0.0087, 0.75, 0.1731], ["Ga", 0.2413, 0.5, 0.1731], ["Ga", 0.5087, 0.25, 0.1731], ["Ga", 0.7413, 0.0, 0.1731], ["Ga", 0.5087, 0.75, 0.1731], ["Ga", 0.7413, 0.5, 0.1731], ["As", 0.125, 0.125, 0.1298], ["Sb", 0.375, 0.375, 0.1298], ["As", 0.125, 0.625, 0.1298], ["Sb", 0.375, 0.875, 0.1298], ["As", 0.625, 0.125, 0.1298], ["Sb", 0.875, 0.375, 0.1298], ["As", 0.625, 0.625, 0.1298], ["Sb", 0.875, 0.875, 0.1298], ["Ga", 0.9942, 0.0158, 0.0851], ["Ga", 0.251, 0.2355, 0.0883], ["Ga", 0.0107, 0.4975, 0.0883], ["Ga", 0.2394, 0.7531, 0.0866], ["Ga", 0.5111, 0.9981, 0.084], ["Ga", 0.7524, 0.2409, 0.0823], ["Ga", 0.5088, 0.5032, 0.0871], ["Ga", 0.7466, 0.7444, 0.0859], ["As", 0.1229, 0.3563, 0.0516], ["Sb", 0.3763, 0.1203, 0.0374], ["As", 0.1195, 0.8876, 0.0444], ["Sb", 0.3675, 0.6216, 0.0442], ["As", 0.6287, 0.3856, 0.0426], ["Sb", 0.8629, 0.1089, 0.0313], ["As", 0.6276, 0.8605, 0.0406], ["Sb", 0.8762, 0.612, 0.0402], ["Ga", 0.0298, 0.2342, 0.0017], ["Ga", 0.2077, 0.0174, 0.9953], ["Ga", 0.0084, 0.7559, 0.0062], ["Ga", 0.2453, 0.4644, 0.0115], ["Ga", 0.4783, 0.3011, 0.0041], ["Ga", 0.6925, 0.9297, 0.9758], ["Ga", 0.5221, 0.716, 0.0009], ["Ga", 0.7176, 0.5135, 0.9921], ["La", 0.6587, 0.6864, 0.6049], ["Zr", 0.6787, 0.4656, 0.6865], ["Zr", 0.6351, 0.9969, 0.5828], ["La", 0.0519, 0.6198, 0.8487], ["O", 0.0662, 0.4028, 0.8286], ["Zr", 0.7079, 0.7918, 0.7108], ["O", 0.5997, 0.2752, 0.8172], ["Zr", 0.991, 0.7239, 0.7554], ["Zr", 0.0657, 0.5545, 0.5238], ["La", 0.9503, 0.2994, 0.6903], ["Zr", 0.9943, 0.4965, 0.9542], ["O", 0.3518, 0.3757, 0.5985], ["O", 0.9934, 0.447, 0.5593], ["O", 0.7357, 0.817, 0.9408], ["O", 0.2496, 0.5648, 0.8357], ["O", 0.2618, 0.3224, 0.6888], ["O", 0.4369, 0.8264, 0.5305], ["O", 0.5067, 0.5844, 0.637], ["La", 0.4074, 0.9611, 0.7501], ["Zr", 0.9291, 0.5978, 0.6717], ["O", 0.5625, 0.5436, 0.4678], ["O", 0.4572, 0.5545, 0.5464], ["O", 0.3707, 0.3901, 0.4547], ["Zr", 0.0053, 0.9262, 0.8238], ["O", 0.7701, 0.9367, 0.7385], ["O", 0.5436, 0.8765, 0.6122], ["Zr", 0.5931, 0.4713, 0.5174], ["La", 0.3146, 0.2513, 0.9303], ["O", 0.0871, 0.3859, 0.741], ["O", 0.2341, 0.5338, 0.5263], ["La", 0.2894, 0.8084, 0.8335], ["La", 0.4038, 0.2307, 0.6449], ["Zr", 0.8728, 0.0822, 0.7481], ["O", 0.5153, 0.5132, 0.8103], ["Zr", 0.3567, 0.5451, 0.7897], ["O", 0.406, 0.3108, 0.8699], ["O", 0.5106, 0.323, 0.5261], ["Zr", 0.619, 0.1843, 0.5189], ["O", 0.0978, 0.7725, 0.8062], ["Zr", 0.3512, 0.6913, 0.5272], ["O", 0.6386, 0.1055, 0.8699], ["O", 0.4457, 0.7605, 0.9558], ["O", 0.2394, 0.93, 0.9499], ["La", 0.6975, 0.5547, 0.7813], ["O", 0.0537, 0.8586, 0.7282], ["O", 0.3436, 0.0428, 0.6319], ["La", 0.3101, 0.5938, 0.927], ["Zr", 0.1802, 0.4841, 0.6963], ["O", 0.7464, 0.044, 0.9407], ["O", 0.2711, 0.2026, 0.4874], ["O", 0.0078, 0.044, 0.7827], ["O", 0.374, 0.7155, 0.777], ["O", 0.7765, 0.5419, 0.6412], ["O", 0.3031, 0.3725, 0.7984], ["O", 0.5644, 0.0993, 0.6282], ["La", 0.4217, 0.6769, 0.699], ["O", 0.1397, 0.1456, 0.9734], ["O", 0.8353, 0.4567, 0.7119], ["O", 0.3255, 0.9793, 0.8108], ["Zr", 0.5378, 0.4167, 0.8607], ["O", 0.4261, 0.0802, 0.9074], ["O", 0.8846, 0.8872, 0.4578], ["O", 0.7103, 0.328, 0.4911], ["O", 0.7132, 0.0278, 0.5253], ["O", 0.7012, 0.5293, 0.5568], ["O", 0.4773, 0.5433, 0.8957], ["Zr", 0.0904, 0.8504, 0.9161], ["La", 0.0138, 0.1477, 0.9026], ["O", 0.857, 0.6948, 0.7197], ["Zr", 0.3694, 0.5419, 0.6071], ["O", 0.3827, 0.9141, 0.4481], ["O", 0.955, 0.8008, 0.8794], ["O", 0.668, 0.7531, 0.7746], ["O", 0.5451, 0.9784, 0.959], ["O", 0.8103, 0.4785, 0.9499], ["La", 0.367, 0.0082, 0.5099], ["O", 0.9396, 0.576, 0.7902], ["O", 0.4176, 0.1707, 0.7697], ["O", 0.0232, 0.5004, 0.473], ["O", 0.0263, 0.7147, 0.5293], ["O", 0.5382, 0.0908, 0.4721], ["O", 0.6971, 0.2211, 0.5715], ["Zr", 0.9597, 0.402, 0.7838], ["O", 0.6276, 0.4096, 0.741], ["O", 0.279, 0.5717, 0.6564], ["O", 0.6625, 0.3312, 0.8905], ["O", 0.9497, 0.9218, 0.5453], ["O", 0.2377, 0.4295, 0.9058], ["O", 0.6267, 0.6199, 0.7094], ["La", 0.8247, 0.3882, 0.5775], ["O", 0.1311, 0.9434, 0.8677], ["O", 0.7497, 0.7928, 0.6544], ["O", 0.4882, 0.0902, 0.7], ["O", 0.037, 0.4621, 0.6618], ["La", 0.2505, 0.871, 0.6133], ["O", 0.0909, 0.9421, 0.6425], ["O", 0.0977, 0.9792, 0.4725], ["O", 0.7585, 0.1011, 0.7938], ["O", 0.9745, 0.9675, 0.9332], ["Zr", 0.7126, 0.1822, 0.6444], ["O", 0.7118, 0.8495, 0.8594], ["Zr", 0.7446, 0.2114, 0.8393], ["O", 0.7219, 0.7663, 0.4869], ["O", 0.6983, 0.5471, 0.8657], ["O", 0.1842, 0.2208, 0.8766], ["La", 0.9071, 0.8832, 0.6159], ["O", 0.1535, 0.5322, 0.974], ["O", 0.8678, 0.2605, 0.8816], ["Zr", 0.4055, 0.9145, 0.9304], ["Zr", 0.7091, 0.8979, 0.8], ["La", 0.4522, 0.1168, 0.8346], ["La", 0.2432, 0.2378, 0.7498], ["O", 0.9687, 0.5051, 0.898], ["La", 0.61, 0.7007, 0.9012], ["Zr", 0.0919, 0.8684, 0.5156], ["O", 0.7723, 0.0358, 0.6189], ["O", 0.0246, 0.7204, 0.9558], ["Zr", 0.806, 0.4277, 0.8864], ["O", 0.3429, 0.8474, 0.6751], ["O", 0.5076, 0.084, 0.5512], ["Zr", 0.5948, 0.1214, 0.9258], ["O", 0.9731, 0.7081, 0.6335], ["O", 0.3554, 0.3852, 0.9833], ["O", 0.8945, 0.0264, 0.8595], ["O", 0.8373, 0.2939, 0.6358], ["O", 0.0709, 0.6179, 0.7162], ["O", 0.8856, 0.8344, 0.7965], ["Zr", 0.478, 0.9633, 0.6591], ["O", 0.6153, 0.6161, 0.9739], ["O", 0.1924, 0.7208, 0.8939], ["Zr", 0.1108, 0.9841, 0.6985], ["O", 0.3161, 0.5281, 0.7332], ["O", 0.5991, 0.3169, 0.6647], ["O", 0.3011, 0.6896, 0.583], ["O", 0.2117, 0.9271, 0.5498], ["O", 0.7404, 0.8441, 0.5706], ["O", 0.0075, 0.3314, 0.9588], ["O", 0.9921, 0.1017, 0.702], ["O", 0.2434, 0.0546, 0.7231], ["O", 0.2328, 0.764, 0.4863], ["Zr", 0.8291, 0.9108, 0.8993], ["La", 0.5979, 0.2169, 0.7451], ["Zr", 0.8016, 0.8882, 0.5163], ["O", 0.5211, 0.2461, 0.9557], ["Zr", 0.2241, 0.3723, 0.8504], ["O", 0.7633, 0.164, 0.7014], ["O", 0.9018, 0.2558, 0.7594], ["O", 0.5456, 0.8501, 0.7032], ["La", 0.3196, 0.3574, 0.5252], ["O", 0.4385, 0.8322, 0.8825], ["O", 0.814, 0.3896, 0.8229], ["O", 0.5621, 0.9811, 0.7937]]}, "structure_after_r2scan": {"lattice_angstrom": [[11.814, 0.0, 0.0], [0.0, 11.814, 0.0], [0.0, 0.0, 34.129]], "sites_fractional": [["Ga", 0.0007, 0.9777, 0.4339], ["Ga", 0.2888, 0.2673, 0.4379], ["Ga", 0.977, 0.4365, 0.4357], ["Ga", 0.2756, 0.8008, 0.4345], ["Ga", 0.505, 0.9959, 0.4305], ["Ga", 0.7858, 0.337, 0.445], ["Ga", 0.4859, 0.4763, 0.4252], ["Ga", 0.7793, 0.7844, 0.4377], ["As", 0.1281, 0.3644, 0.3898], ["Sb", 0.3768, 0.1319, 0.3856], ["As", 0.1269, 0.8746, 0.3872], ["Sb", 0.3705, 0.6366, 0.391], ["As", 0.6331, 0.3733, 0.3882], ["Sb", 0.8726, 0.1361, 0.3993], ["As", 0.6355, 0.8784, 0.3901], ["Sb", 0.8826, 0.623, 0.3957], ["Ga", 0.0075, 0.2433, 0.3488], ["Ga", 0.2396, 0.0025, 0.3458], ["Ga", 0.0095, 0.7447, 0.3479], ["Ga", 0.2382, 0.5028, 0.349], ["Ga", 0.5181, 0.2523, 0.3458], ["Ga", 0.7493, 0.0105, 0.3498], ["Ga", 0.5131, 0.7511, 0.3479], ["Ga", 0.7441, 0.5075, 0.3483], ["As", 0.125, 0.125, 0.3029], ["Sb", 0.375, 0.375, 0.3029], ["As", 0.125, 0.625, 0.3029], ["Sb", 0.375, 0.875, 0.3029], ["As", 0.625, 0.125, 0.3029], ["Sb", 0.875, 0.375, 0.3029], ["As", 0.625, 0.625, 0.3029], ["Sb", 0.875, 0.875, 0.3029], ["Ga", 0.0087, 0.0, 0.2596], ["Ga", 0.2413, 0.25, 0.2596], ["Ga", 0.0087, 0.5, 0.2596], ["Ga", 0.2413, 0.75, 0.2596], ["Ga", 0.5087, 0.0, 0.2596], ["Ga", 0.7413, 0.25, 0.2596], ["Ga", 0.5087, 0.5, 0.2596], ["Ga", 0.7413, 0.75, 0.2596], ["As", 0.125, 0.375, 0.2163], ["Sb", 0.375, 0.125, 0.2163], ["As", 0.125, 0.875, 0.2163], ["Sb", 0.375, 0.625, 0.2163], ["As", 0.625, 0.375, 0.2163], ["Sb", 0.875, 0.125, 0.2163], ["As", 0.625, 0.875, 0.2163], ["Sb", 0.875, 0.625, 0.2163], ["Ga", 0.0087, 0.25, 0.1731], ["Ga", 0.2413, 0.0, 0.1731], ["Ga", 0.0087, 0.75, 0.1731], ["Ga", 0.2413, 0.5, 0.1731], ["Ga", 0.5087, 0.25, 0.1731], ["Ga", 0.7413, 0.0, 0.1731], ["Ga", 0.5087, 0.75, 0.1731], ["Ga", 0.7413, 0.5, 0.1731], ["As", 0.125, 0.125, 0.1298], ["Sb", 0.375, 0.375, 0.1298], ["As", 0.125, 0.625, 0.1298], ["Sb", 0.375, 0.875, 0.1298], ["As", 0.625, 0.125, 0.1298], ["Sb", 0.875, 0.375, 0.1298], ["As", 0.625, 0.625, 0.1298], ["Sb", 0.875, 0.875, 0.1298], ["Ga", 0.9948, 0.0132, 0.0846], ["Ga", 0.2513, 0.2344, 0.0883], ["Ga", 0.0086, 0.4988, 0.0879], ["Ga", 0.2403, 0.7528, 0.0863], ["Ga", 0.5114, 0.9971, 0.0836], ["Ga", 0.7501, 0.2416, 0.0818], ["Ga", 0.5072, 0.505, 0.087], ["Ga", 0.7437, 0.7481, 0.0851], ["As", 0.1168, 0.3513, 0.0527], ["Sb", 0.3774, 0.1202, 0.0376], ["As", 0.1216, 0.8868, 0.0442], ["Sb", 0.3665, 0.6217, 0.043], ["As", 0.625, 0.3854, 0.043], ["Sb", 0.8599, 0.1052, 0.0308], ["As", 0.6278, 0.867, 0.0396], ["Sb", 0.8742, 0.6151, 0.0399], ["Ga", 0.0307, 0.2285, 0.0013], ["Ga", 0.2111, 0.0155, 0.9951], ["Ga", 0.0107, 0.7546, 0.005], ["Ga", 0.2376, 0.462, 0.0131], ["Ga", 0.4741, 0.3019, 0.0035], ["Ga", 0.6938, 0.9489, 0.9742], ["Ga", 0.5228, 0.7224, 0.0006], ["Ga", 0.7155, 0.514, 0.9933], ["La", 0.6319, 0.6914, 0.6033], ["Zr", 0.6234, 0.4761, 0.6775], ["Zr", 0.6169, 0.9981, 0.5804], ["La", 0.0419, 0.6252, 0.8497], ["O", 0.055, 0.4024, 0.8313], ["Zr", 0.6848, 0.7986, 0.7102], ["O", 0.5952, 0.271, 0.8075], ["Zr", 0.9696, 0.7233, 0.7557], ["Zr", 0.055, 0.5501, 0.5262], ["La", 0.9016, 0.3134, 0.6947], ["Zr", 0.9866, 0.4837, 0.9537], ["O", 0.3332, 0.3739, 0.5932], ["O", 0.9602, 0.455, 0.5579], ["O", 0.7364, 0.8294, 0.9421], ["O", 0.2386, 0.5661, 0.8321], ["O", 0.233, 0.3241, 0.6864], ["O", 0.439, 0.84, 0.5252], ["O", 0.488, 0.5572, 0.6372], ["La", 0.3905, 0.969, 0.7476], ["Zr", 0.8956, 0.6075, 0.6707], ["O", 0.58, 0.5431, 0.4607], ["O", 0.4367, 0.5678, 0.5358], ["O", 0.3735, 0.3946, 0.4506], ["Zr", 0.9979, 0.9276, 0.8212], ["O", 0.7532, 0.9398, 0.7364], ["O", 0.532, 0.8752, 0.6106], ["Zr", 0.5778, 0.4868, 0.5138], ["La", 0.3104, 0.2575, 0.9292], ["O", 0.0525, 0.3822, 0.7411], ["O", 0.2152, 0.5503, 0.5463], ["La", 0.2853, 0.8068, 0.832], ["La", 0.3733, 0.2262, 0.6409], ["Zr", 0.8449, 0.0844, 0.7488], ["O", 0.5025, 0.5157, 0.8104], ["Zr", 0.3425, 0.5404, 0.7867], ["O", 0.3962, 0.3253, 0.8689], ["O", 0.5005, 0.3352, 0.5229], ["Zr", 0.6057, 0.1923, 0.5188], ["O", 0.0853, 0.7723, 0.8035], ["Zr", 0.3353, 0.7202, 0.5323], ["O", 0.632, 0.1122, 0.865], ["O", 0.45, 0.7722, 0.9557], ["O", 0.2411, 0.9338, 0.9484], ["La", 0.678, 0.5574, 0.769], ["O", 0.022, 0.853, 0.7238], ["O", 0.3174, 0.0317, 0.6256], ["La", 0.2956, 0.6042, 0.9306], ["Zr", 0.1463, 0.4842, 0.6947], ["O", 0.7469, 0.0585, 0.9364], ["O", 0.2692, 0.2103, 0.4872], ["O", 0.9969, 0.037, 0.7759], ["O", 0.3641, 0.71, 0.772], ["O", 0.7464, 0.5434, 0.6373], ["O", 0.2864, 0.3707, 0.7964], ["O", 0.54, 0.0966, 0.6247], ["La", 0.3941, 0.6784, 0.7], ["O", 0.1435, 0.1445, 0.9744], ["O", 0.7744, 0.463, 0.7104], ["O", 0.3179, 0.978, 0.8099], ["Zr", 0.527, 0.4379, 0.8631], ["O", 0.4251, 0.0924, 0.9057], ["O", 0.8903, 0.8881, 0.4588], ["O", 0.707, 0.3279, 0.4918], ["O", 0.7055, 0.0322, 0.5248], ["O", 0.6791, 0.5437, 0.5551], ["O", 0.458, 0.5591, 0.897], ["Zr", 0.0911, 0.8584, 0.9144], ["La", 0.0039, 0.1544, 0.9017], ["O", 0.8282, 0.6901, 0.722], ["Zr", 0.3395, 0.5408, 0.6066], ["O", 0.3744, 0.9176, 0.4459], ["O", 0.9518, 0.8028, 0.8792], ["O", 0.6521, 0.7549, 0.772], ["O", 0.5485, 0.9945, 0.9568], ["O", 0.8054, 0.463, 0.9527], ["La", 0.3532, 0.0145, 0.5083], ["O", 0.9289, 0.5742, 0.7905], ["O", 0.3962, 0.171, 0.7667], ["O", 0.0695, 0.4647, 0.4772], ["O", 0.9994, 0.7025, 0.5138], ["O", 0.5269, 0.0938, 0.4709], ["O", 0.6745, 0.2222, 0.5718], ["Zr", 0.9424, 0.4028, 0.7896], ["O", 0.5599, 0.4313, 0.7316], ["O", 0.2456, 0.5681, 0.6535], ["O", 0.6452, 0.3256, 0.8884], ["O", 0.9474, 0.9097, 0.5462], ["O", 0.2248, 0.4417, 0.9061], ["O", 0.5961, 0.6357, 0.7045], ["La", 0.796, 0.3974, 0.5801], ["O", 0.1292, 0.9407, 0.8638], ["O", 0.7408, 0.785, 0.6543], ["O", 0.4532, 0.0971, 0.6935], ["O", 0.9958, 0.4656, 0.6625], ["La", 0.211, 0.8633, 0.6188], ["O", 0.059, 0.9579, 0.6463], ["O", 0.1044, 0.9773, 0.4742], ["O", 0.7582, 0.0734, 0.7997], ["O", 0.9746, 0.9719, 0.9326], ["Zr", 0.6868, 0.1805, 0.6435], ["O", 0.7053, 0.8531, 0.8602], ["Zr", 0.7372, 0.2185, 0.8321], ["O", 0.7145, 0.7758, 0.4853], ["O", 0.6783, 0.5461, 0.8748], ["O", 0.1774, 0.228, 0.877], ["La", 0.8864, 0.8859, 0.6177], ["O", 0.138, 0.5289, 0.9779], ["O", 0.8553, 0.2608, 0.8782], ["Zr", 0.4085, 0.9276, 0.9292], ["Zr", 0.6941, 0.8987, 0.8009], ["La", 0.4463, 0.1207, 0.8317], ["La", 0.218, 0.2418, 0.7474], ["O", 0.9534, 0.5085, 0.8987], ["La", 0.6019, 0.7111, 0.9035], ["Zr", 0.0787, 0.8521, 0.5121], ["O", 0.7489, 0.0346, 0.6185], ["O", 0.0392, 0.7313, 0.9548], ["Zr", 0.7912, 0.4237, 0.8881], ["O", 0.3213, 0.8466, 0.6746], ["O", 0.4916, 0.0886, 0.5484], ["Zr", 0.5979, 0.1408, 0.9209], ["O", 0.9609, 0.7098, 0.6327], ["O", 0.3475, 0.3845, 0.9846], ["O", 0.9005, 0.0263, 0.859], ["O", 0.8123, 0.2892, 0.6355], ["O", 0.0416, 0.6181, 0.7142], ["O", 0.8723, 0.8361, 0.7962], ["Zr", 0.4533, 0.9625, 0.6551], ["O", 0.6167, 0.6199, 0.975], ["O", 0.1884, 0.7234, 0.8914], ["Zr", 0.0743, 0.996, 0.7035], ["O", 0.2805, 0.5293, 0.7316], ["O", 0.5685, 0.3125, 0.6609], ["O", 0.3303, 0.7092, 0.5917], ["O", 0.2104, 0.8716, 0.5481], ["O", 0.7266, 0.8443, 0.5694], ["O", 0.0025, 0.3184, 0.9568], ["O", 0.9644, 0.122, 0.7041], ["O", 0.217, 0.0558, 0.7234], ["O", 0.2265, 0.7516, 0.4831], ["Zr", 0.8277, 0.9152, 0.8984], ["La", 0.5621, 0.2376, 0.7383], ["Zr", 0.7937, 0.8914, 0.5172], ["O", 0.5173, 0.2567, 0.9546], ["Zr", 0.2177, 0.3787, 0.8508], ["O", 0.7321, 0.1669, 0.7021], ["O", 0.8561, 0.2572, 0.7689], ["O", 0.5263, 0.8617, 0.7002], ["La", 0.3088, 0.3776, 0.5221], ["O", 0.4346, 0.8421, 0.8818], ["O", 0.7958, 0.4048, 0.8255], ["O", 0.5489, 0.982, 0.7915]]}, "definitions": "The barrier for holes is the channel's valence edge less the insulator's, and that for electrons is the insulator's conduction edge less the channel's. By our own rule, the glass's valence edge passes over one filled level for every 20 anions, which in oxides usually puts it 0.2 to 0.7 eV under the highest, and with nitrogen can put it further. Its conduction edge passes over up to as many empty levels that are spread over fewer than ten atoms.", "run_times": ["r²SCAN and HSE06 on the channel's crystal in our DFT code (8 atoms): 91 s on 16 vCPUs (AMD EPYC).", "melt, quench and vibrations of the glass with PET-MAD, 6 runs (98 atoms): 708 to 824 s each on 4 vCPUs (Intel Xeon).", "r²SCAN relaxation of the glass in our DFT code, 6 runs (98 atoms): 171 to 575 s each on 16 vCPUs (AMD EPYC, Intel Xeon).", "levels of the glass in our DFT code, once with HSE06 and twice with dielectric-dependent PBE0, 6 runs (98 atoms): 228 to 655 s each on 16 vCPUs (AMD EPYC, Intel Xeon).", "melt and quench of the insulator on the channel with PET-MAD, 10 runs (240 atoms): 626 to 1,362 s each on 16 vCPUs (AMD EPYC, Intel Xeon).", "r²SCAN relaxation of the stack in our DFT code, 10 runs (240 atoms): 309 to 673 s each on 16 vCPUs (AMD EPYC, Intel Xeon)."]}